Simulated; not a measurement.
{"material": "monolayer BiOBr on Sb(0001)", "family": "contacts to monolayer semiconductors", "design": {"channel": "BiOBr", "contact": "Sb", "face": null}, "system": "monolayer BiOBr on Sb(0001)", "channel": "BiOBr", "contact": "Sb", "contact_structure": "arsenic type", "contact_face": "(0001)", "method": "One unstrained sheet on a slab of the contact, relaxed in r²SCAN+rVV10 by our DFT code, with 0.1 eV of Gaussian smearing, from a structure that the learned potential PET-MAD had chosen and relaxed. The Fermi level and the electrostatic potential are from r²SCAN+rVV10 single points in our DFT code. The work of separation is from r²SCAN+rVV10 single points on the whole and its two parts, in our DFT code. The free sheet's HSE06 band edges, from our DFT code, with spin–orbit shifts from HSE06 runs with and without the coupling in our DFT code, are placed by the electrostatic potential at the sheet's innermost atoms. The values are the cells' weighted mean. The check against measurements used spin–orbit shifts from r²SCAN+rVV10 in VASP, and wasn't repeated with the shifts that are used here.", "check_against_measurements": {"summary": "Against published spectra of 18 monolayers on clean conductors (such as those of Bruix et al.), hole barriers were 0.20 eV off (root mean square, and 0.64 at worst), and the change from one channel to another 0.13 eV off, while three monolayer transistors' electron barriers (Xing et al. and Liu et al.) were 0.16 to 0.63 eV under the calculated ones. The change from one contact to another is much less sure: in those spectra it was 0.23 eV off, no better than predicting no change (0.20), and in devices, mostly of thicker flakes that were calculated as one sheet, it was 0.34 eV off against 0.42, a gain that rests on one laboratory's series, with only 5 of 14 large calculated changes measured at half their size or more. One more measured contact gave no result, as its relaxation didn't settle. A later comparison, with one spectrum each of MoSSe, WSSe, PtTe₂, phosphorene, arsenene and PbI₂ (such as that of Sakano et al.), was worse: their hole barriers were 0.38 eV off (0.73 for phosphorene), and a change of channel 0.41 eV, against 0.73 for predicting none. Beyond those, only the dichalcogenides of Mo and W, PtSe₂, InSe and GaSe were compared. The other properties, the metallic compounds and most of the other contacts weren't.", "properties": {"electron barrier": {"bar": "missed, with an error of 0.23 eV in a change of contact in spectra, against 0.20 for predicting no change, though it met the bar in devices and, over all the spectra, for a change of channel", "least_change_taken_as_resolved": "0.45 eV"}, "hole barrier": {"bar": "missed, with an error of 0.23 eV in a change of contact in spectra, against 0.20 for predicting no change, though it met the bar in devices and, over all the spectra, for a change of channel", "least_change_taken_as_resolved": "0.45 eV"}}, "failed": {"a barrier's change between two contacts, against spectra": "an error in a change of 0.23 eV, against a bar of 0.40 and 0.20 for predicting no change, though it beat that against devices"}}, "limits": "This is an ideal, clean and static contact to an undoped sheet, unlike a metal that is evaporated straight onto one. The free sheet's edges are moved rigidly, which leaves out the contact's screening of the gap and the mixing of their states. Barriers read from transistors can be far lower. Only pure Fe, Co and Ni have spin, and no charge density wave is looked for, though a contact's free top layer can relax into one. The sheet can shift one thin slab's work function by up to about 0.3 eV.", "caution": "Some of these results are doubtful; see the notes after them.", "definitions": "The electron barrier is the sheet's conduction edge less the Fermi level, and the hole barrier the Fermi level less its valence edge. The spacing is between the two facing planes of atoms. The work of separation parts the two without letting either relax.", "free_sheet": {"structure": "matlockite type", "lattice_A": [3.898, 3.898], "ionisation_energy_eV": 7.879, "electron_affinity_eV": 4.886}, "values": {"electron_barrier_eV": -0.241, "hole_barrier_eV": 3.235, "work_function_of_slab_underside_eV": 4.582, "vacuum_level_change_on_adding_sheet_eV": 0.092, "rigid_work_of_separation_J_per_m2": 0.243, "spacing_between_outer_planes_A": 3.119}, "cells": [{"contact_thickness": "6 planes", "contact_strains": [0.0402, 0.0296], "area_A2": 121.58, "weight": 0.5, "values": {"electron_barrier_eV": -0.242, "hole_barrier_eV": 3.236, "work_function_of_slab_underside_eV": 4.581, "vacuum_level_change_on_adding_sheet_eV": 0.091, "rigid_work_of_separation_J_per_m2": 0.242, "spacing_between_outer_planes_A": 3.11}, "largest_force_eV_per_A": 0.006, "structure_from_learned_potential": {"cell_A": [[-7.797, 0.0, 0.0], [-3.898, -15.594, 0.0], [0.0, 0.0, 31.666]], "symbols": ["Bi", "Br", "Bi", "O", "O", "Br", "Bi", "Br", "Bi", "O", "O", "Br", "Bi", "Br", "Bi", "O", "O", "Br", "Bi", "Br", "Bi", "O", "O", "Br", "Bi", "Br", "Bi", "O", "O", "Br", "Bi", "Br", "Bi", "O", "O", "Br", "Bi", "Br", "Bi", "O", "O", "Br", "Bi", "Br", "Bi", "O", "O", "Br", "Sb", "Sb", "Sb", "Sb", "Sb", "Sb", "Sb", "Sb", "Sb", "Sb", "Sb", "Sb", "Sb", "Sb", "Sb", "Sb", "Sb", "Sb", "Sb", "Sb", "Sb", "Sb", "Sb", "Sb", "Sb", "Sb", "Sb", "Sb", "Sb", "Sb", "Sb", "Sb", "Sb", "Sb", "Sb", "Sb", "Sb", "Sb", "Sb", "Sb", "Sb", "Sb"], "positions_A": [[-13.619, -23.073, 23.054], [-11.672, -21.127, 24.656], [-11.673, -21.123, 20.551], [-13.62, -21.125, 21.786], [-11.671, -23.072, 21.792], [-13.607, -23.068, 18.895], [-13.621, -19.176, 23.054], [-11.672, -17.232, 24.66], [-11.673, -17.222, 20.559], [-13.617, -17.226, 21.792], [-11.671, -19.174, 21.786], [-13.632, -19.16, 18.907], [-13.623, -15.279, 23.064], [-11.672, -13.33, 24.664], [-11.673, -13.329, 20.574], [-13.616, -13.328, 21.802], [-11.67, -15.278, 21.794], [-13.651, -15.268, 18.926], [-9.722, -23.072, 23.055], [-7.774, -21.125, 24.656], [-7.774, -21.129, 20.552], [-9.721, -21.126, 21.786], [-7.772, -23.075, 21.786], [-9.737, -23.09, 18.91], [-9.72, -19.176, 23.054], [-7.773, -17.23, 24.661], [-7.773, -17.228, 20.553], [-9.724, -17.226, 21.791], [-7.773, -19.177, 21.79], [-9.712, -19.183, 18.896], [-9.717, -15.278, 23.062], [-7.773, -13.33, 24.666], [-7.772, -13.329, 20.558], [-9.724, -13.328, 21.799], [-7.773, -15.278, 21.803], [-9.694, -15.277, 18.901], [-9.717, -11.377, 23.063], [-7.773, -9.429, 24.662], [-7.773, -9.43, 20.554], [-9.725, -9.43, 21.792], [-7.773, -11.378, 21.804], [-9.693, -11.38, 18.9], [-5.826, -11.377, 23.064], [-3.875, -9.427, 24.661], [-3.876, -9.436, 20.56], [-5.82, -9.431, 21.794], [-3.873, -11.378, 21.794], [-5.855, -11.386, 18.927], [-7.806, -4.476, 15.903], [-3.9, -2.219, 15.91], [-0.015, -0.019, 15.902], [-7.798, -8.921, 15.911], [-3.908, -6.664, 15.904], [-7.792, -13.367, 15.919], [-3.914, -11.121, 15.903], [-6.504, -15.595, 14.461], [-10.388, -13.368, 14.485], [-6.504, -11.142, 14.462], [-2.6, -4.449, 14.461], [-6.491, -2.242, 14.469], [-2.592, -8.901, 14.47], [-6.499, -6.694, 14.462], [-1.3, -2.228, 12.186], [-9.096, -15.594, 12.186], [-5.198, -13.366, 12.186], [-9.096, -6.683, 12.186], [-5.198, -4.455, 12.186], [-9.096, -11.138, 12.186], [-5.198, -8.911, 12.186], [-7.797, -13.366, 10.748], [-3.898, -11.138, 10.748], [-7.797, -8.911, 10.748], [-3.898, -2.228, 10.748], [-3.898, -15.594, 10.748], [-3.898, -6.683, 10.748], [-7.797, -4.455, 10.748], [-6.497, -15.594, 8.434], [-10.396, -13.366, 8.434], [-6.497, -11.138, 8.434], [-2.599, -4.455, 8.434], [-6.497, -2.228, 8.434], [-2.599, -8.911, 8.434], [-6.497, -6.683, 8.434], [-9.096, -11.138, 7.0], [-5.198, -8.911, 7.0], [-9.096, -6.683, 7.0], [-9.096, -15.594, 7.0], [-5.198, -13.366, 7.0], [-5.198, -4.455, 7.0], [-1.3, -2.228, 7.0]]}, "structure_after_dft": {"cell_A": [[-7.797, 0.0, 0.0], [-3.898, -15.594, 0.0], [0.0, 0.0, 31.666]], "symbols": ["Bi", "Br", "Bi", "O", "O", "Br", "Bi", "Br", "Bi", "O", "O", "Br", "Bi", "Br", "Bi", "O", "O", "Br", "Bi", "Br", "Bi", "O", "O", "Br", "Bi", "Br", "Bi", "O", "O", "Br", "Bi", "Br", "Bi", "O", "O", "Br", "Bi", "Br", "Bi", "O", "O", "Br", "Bi", "Br", "Bi", "O", "O", "Br", "Sb", "Sb", "Sb", "Sb", "Sb", "Sb", "Sb", "Sb", "Sb", "Sb", "Sb", "Sb", "Sb", "Sb", "Sb", "Sb", "Sb", "Sb", "Sb", "Sb", "Sb", "Sb", "Sb", "Sb", "Sb", "Sb", "Sb", "Sb", "Sb", "Sb", "Sb", "Sb", "Sb", "Sb", "Sb", "Sb", "Sb", "Sb", "Sb", "Sb", "Sb", "Sb"], "positions_A": [[-13.625, -23.075, 23.059], [-11.677, -21.126, 24.648], [-11.677, -21.126, 20.557], [-13.627, -21.126, 21.804], [-11.677, -23.074, 21.809], [-13.614, -23.071, 18.964], [-13.627, -19.177, 23.058], [-11.677, -17.229, 24.649], [-11.677, -17.227, 20.564], [-13.622, -17.227, 21.806], [-11.677, -19.176, 21.804], [-13.638, -19.169, 18.971], [-13.629, -15.279, 23.06], [-11.677, -13.329, 24.65], [-11.677, -13.329, 20.568], [-13.62, -13.329, 21.808], [-11.676, -15.278, 21.802], [-13.656, -15.273, 18.978], [-9.729, -23.075, 23.059], [-7.778, -21.126, 24.648], [-7.778, -21.127, 20.558], [-9.728, -21.126, 21.805], [-7.778, -23.077, 21.803], [-9.742, -23.084, 18.972], [-9.726, -19.177, 23.059], [-7.778, -17.229, 24.649], [-7.778, -17.228, 20.552], [-9.733, -17.228, 21.806], [-7.779, -19.179, 21.808], [-9.719, -19.182, 18.965], [-9.725, -15.278, 23.061], [-7.778, -13.33, 24.651], [-7.779, -13.329, 20.55], [-9.735, -13.329, 21.808], [-7.78, -15.28, 21.814], [-9.701, -15.279, 18.96], [-9.725, -11.38, 23.061], [-7.778, -9.429, 24.65], [-7.778, -9.431, 20.552], [-9.733, -9.431, 21.806], [-7.78, -11.379, 21.814], [-9.7, -11.379, 18.96], [-5.833, -11.38, 23.061], [-3.88, -9.429, 24.649], [-3.88, -9.432, 20.565], [-5.825, -9.431, 21.807], [-3.879, -11.38, 21.802], [-5.86, -11.384, 18.978], [-7.817, -4.49, 15.854], [-3.913, -2.202, 15.874], [-0.026, -0.019, 15.835], [-7.811, -8.936, 15.876], [-3.92, -6.651, 15.851], [-7.808, -13.365, 15.885], [-3.925, -11.126, 15.833], [-6.525, -15.584, 14.397], [-10.396, -13.369, 14.41], [-6.526, -11.148, 14.396], [-2.615, -4.433, 14.402], [-6.503, -2.248, 14.406], [-2.603, -8.894, 14.407], [-6.515, -6.706, 14.401], [-1.3, -2.228, 12.159], [-9.096, -15.594, 12.159], [-5.198, -13.366, 12.159], [-9.096, -6.683, 12.159], [-5.198, -4.455, 12.159], [-9.096, -11.138, 12.159], [-5.198, -8.911, 12.159], [-7.797, -13.366, 10.726], [-3.898, -11.138, 10.726], [-7.797, -8.911, 10.726], [-3.898, -2.228, 10.726], [-3.898, -15.594, 10.726], [-3.898, -6.683, 10.726], [-7.797, -4.455, 10.726], [-6.497, -15.594, 8.482], [-10.396, -13.366, 8.482], [-6.497, -11.138, 8.482], [-2.599, -4.455, 8.482], [-6.497, -2.228, 8.482], [-2.599, -8.911, 8.482], [-6.497, -6.683, 8.482], [-9.096, -11.138, 7.02], [-5.198, -8.911, 7.02], [-9.096, -6.683, 7.02], [-9.096, -15.594, 7.02], [-5.198, -13.366, 7.02], [-5.198, -4.455, 7.02], [-1.3, -2.228, 7.02]]}}, {"contact_thickness": "8 planes", "contact_strains": [0.0402, 0.0296], "area_A2": 121.58, "weight": 0.5, "values": {"electron_barrier_eV": -0.241, "hole_barrier_eV": 3.235, "work_function_of_slab_underside_eV": 4.582, "vacuum_level_change_on_adding_sheet_eV": 0.092, "rigid_work_of_separation_J_per_m2": 0.245, "spacing_between_outer_planes_A": 3.128}, "largest_force_eV_per_A": 0.005, "structure_from_learned_potential": {"cell_A": [[-7.797, 0.0, 0.0], [-3.898, -15.594, 0.0], [0.0, 0.0, 35.408]], "symbols": ["Bi", "Br", "Bi", "O", "O", "Br", "Bi", "Br", "Bi", "O", "O", "Br", "Bi", "Br", "Bi", "O", "O", "Br", "Bi", "Br", "Bi", "O", "O", "Br", "Bi", "Br", "Bi", "O", "O", "Br", "Bi", "Br", "Bi", "O", "O", "Br", "Bi", "Br", "Bi", "O", "O", "Br", "Bi", "Br", "Bi", "O", "O", "Br", "Sb", "Sb", "Sb", "Sb", "Sb", "Sb", "Sb", "Sb", "Sb", "Sb", "Sb", "Sb", "Sb", "Sb", "Sb", "Sb", "Sb", "Sb", "Sb", "Sb", "Sb", "Sb", "Sb", "Sb", "Sb", "Sb", "Sb", "Sb", "Sb", "Sb", "Sb", "Sb", "Sb", "Sb", "Sb", "Sb", "Sb", "Sb", "Sb", "Sb", "Sb", "Sb", "Sb", "Sb", "Sb", "Sb", "Sb", "Sb", "Sb", "Sb", "Sb", "Sb", "Sb", "Sb", "Sb", "Sb"], "positions_A": [[-9.723, -11.957, 26.793], [-7.778, -10.01, 28.397], [-7.776, -10.006, 24.29], [-9.724, -10.009, 25.525], [-7.776, -11.955, 25.53], [-9.712, -11.955, 22.636], [-9.724, -8.061, 26.794], [-7.778, -6.116, 28.402], [-7.778, -6.105, 24.299], [-9.722, -6.109, 25.534], [-7.775, -8.058, 25.525], [-9.736, -8.047, 22.65], [-9.726, -4.163, 26.806], [-7.778, -2.213, 28.406], [-7.778, -2.212, 24.315], [-9.721, -2.212, 25.544], [-7.775, -4.161, 25.535], [-9.754, -4.154, 22.669], [-5.826, -11.955, 26.794], [-3.879, -10.009, 28.397], [-3.878, -10.012, 24.29], [-5.826, -10.009, 25.525], [-3.877, -11.959, 25.525], [-5.838, -11.97, 22.651], [-5.825, -8.059, 26.793], [-3.879, -6.115, 28.403], [-3.877, -6.111, 24.294], [-5.829, -6.11, 25.531], [-3.877, -8.062, 25.53], [-5.814, -8.062, 22.637], [-5.822, -4.162, 26.803], [-3.878, -2.213, 28.408], [-3.876, -2.213, 24.3], [-5.83, -2.212, 25.54], [-3.877, -4.162, 25.544], [-5.799, -4.158, 22.642], [-5.822, -0.26, 26.803], [-3.879, 1.689, 28.403], [-3.876, 1.686, 24.294], [-5.829, 1.686, 25.531], [-3.877, -0.261, 25.544], [-5.798, -0.264, 22.642], [-1.929, -0.259, 26.806], [0.019, 1.691, 28.402], [0.019, 1.68, 24.298], [-1.924, 1.686, 25.534], [0.022, -0.262, 25.534], [-1.958, -0.269, 22.669], [-7.814, -4.475, 19.642], [-3.894, -2.229, 19.662], [-0.017, 0.017, 19.643], [-7.807, -8.933, 19.644], [-3.901, -6.675, 19.653], [-7.8, -13.378, 19.653], [-3.909, -11.119, 19.645], [-6.506, -15.599, 18.2], [-10.391, -13.357, 18.205], [-6.499, -11.151, 18.198], [-2.608, -4.456, 18.199], [-6.491, -2.23, 18.22], [-2.601, -8.904, 18.198], [-6.492, -6.699, 18.205], [-1.3, -2.228, 15.933], [-9.096, -15.594, 15.933], [-5.198, -13.366, 15.933], [-9.096, -6.683, 15.933], [-5.198, -4.455, 15.933], [-9.096, -11.138, 15.933], [-5.198, -8.911, 15.933], [-7.797, -13.366, 14.499], [-3.898, -11.138, 14.499], [-7.797, -8.911, 14.499], [-3.898, -2.228, 14.499], [-3.898, -15.594, 14.499], [-3.898, -6.683, 14.499], [-7.797, -4.455, 14.499], [-6.497, -15.594, 12.167], [-10.396, -13.366, 12.167], [-6.497, -11.138, 12.167], [-2.599, -4.455, 12.167], [-6.497, -2.228, 12.167], [-2.599, -8.911, 12.167], [-6.497, -6.683, 12.167], [-9.096, -11.138, 10.735], [-5.198, -8.911, 10.735], [-9.096, -6.683, 10.735], [-9.096, -15.594, 10.735], [-5.198, -13.366, 10.735], [-5.198, -4.455, 10.735], [-1.3, -2.228, 10.735], [-7.797, -13.366, 8.436], [-3.898, -11.138, 8.436], [-7.797, -8.911, 8.436], [-3.898, -2.228, 8.436], [-3.898, -15.594, 8.436], [-3.898, -6.683, 8.436], [-7.797, -4.455, 8.436], [-2.599, -8.911, 7.0], [-6.497, -6.683, 7.0], [-2.599, -4.455, 7.0], [-10.396, -13.366, 7.0], [-6.497, -11.138, 7.0], [-6.497, -2.228, 7.0], [-6.497, -15.594, 7.0]]}, "structure_after_dft": {"cell_A": [[-7.797, 0.0, 0.0], [-3.898, -15.594, 0.0], [0.0, 0.0, 35.408]], "symbols": ["Bi", "Br", "Bi", "O", "O", "Br", "Bi", "Br", "Bi", "O", "O", "Br", "Bi", "Br", "Bi", "O", "O", "Br", "Bi", "Br", "Bi", "O", "O", "Br", "Bi", "Br", "Bi", "O", "O", "Br", "Bi", "Br", "Bi", "O", "O", "Br", "Bi", "Br", "Bi", "O", "O", "Br", "Bi", "Br", "Bi", "O", "O", "Br", "Sb", "Sb", "Sb", "Sb", "Sb", "Sb", "Sb", "Sb", "Sb", "Sb", "Sb", "Sb", "Sb", "Sb", "Sb", "Sb", "Sb", "Sb", "Sb", "Sb", "Sb", "Sb", "Sb", "Sb", "Sb", "Sb", "Sb", "Sb", "Sb", "Sb", "Sb", "Sb", "Sb", "Sb", "Sb", "Sb", "Sb", "Sb", "Sb", "Sb", "Sb", "Sb", "Sb", "Sb", "Sb", "Sb", "Sb", "Sb", "Sb", "Sb", "Sb", "Sb", "Sb", "Sb", "Sb", "Sb"], "positions_A": [[-9.727, -11.958, 26.791], [-7.779, -10.009, 28.38], [-7.78, -10.008, 24.289], [-9.729, -10.009, 25.537], [-7.78, -11.957, 25.54], [-9.717, -11.955, 22.696], [-9.73, -8.06, 26.791], [-7.78, -6.112, 28.381], [-7.78, -6.11, 24.296], [-9.724, -6.11, 25.539], [-7.779, -8.059, 25.536], [-9.74, -8.053, 22.703], [-9.732, -4.161, 26.793], [-7.78, -2.212, 28.382], [-7.78, -2.212, 24.3], [-9.723, -2.212, 25.541], [-7.779, -4.161, 25.535], [-9.757, -4.157, 22.709], [-5.832, -11.958, 26.791], [-3.881, -10.009, 28.38], [-3.881, -10.01, 24.289], [-5.83, -10.009, 25.537], [-3.881, -11.96, 25.536], [-5.843, -11.965, 22.703], [-5.829, -8.06, 26.791], [-3.881, -6.112, 28.382], [-3.881, -6.111, 24.284], [-5.835, -6.111, 25.538], [-3.881, -8.062, 25.54], [-5.82, -8.063, 22.696], [-5.827, -4.161, 26.793], [-3.881, -2.212, 28.383], [-3.881, -2.212, 24.282], [-5.837, -2.212, 25.54], [-3.882, -4.162, 25.546], [-5.804, -4.162, 22.692], [-5.827, -0.263, 26.793], [-3.881, 1.688, 28.382], [-3.881, 1.686, 24.284], [-5.835, 1.686, 25.538], [-3.882, -0.262, 25.546], [-5.803, -0.262, 22.692], [-1.935, -0.263, 26.793], [0.017, 1.688, 28.381], [0.017, 1.685, 24.296], [-1.927, 1.686, 25.539], [0.018, -0.263, 25.535], [-1.96, -0.267, 22.709], [-7.817, -4.472, 19.548], [-3.902, -2.227, 19.598], [-0.02, 0.014, 19.547], [-7.811, -8.944, 19.566], [-3.906, -6.658, 19.588], [-7.804, -13.391, 19.589], [-3.913, -11.107, 19.565], [-6.516, -15.603, 18.108], [-10.391, -13.348, 18.118], [-6.505, -11.161, 18.112], [-2.617, -4.445, 18.108], [-6.488, -2.229, 18.121], [-2.606, -8.888, 18.112], [-6.493, -6.702, 18.117], [-1.3, -2.228, 15.867], [-9.096, -15.594, 15.867], [-5.198, -13.366, 15.867], [-9.096, -6.683, 15.867], [-5.198, -4.455, 15.867], [-9.096, -11.138, 15.867], [-5.198, -8.911, 15.867], [-7.797, -13.366, 14.429], [-3.898, -11.138, 14.429], [-7.797, -8.911, 14.429], [-3.898, -2.228, 14.429], [-3.898, -15.594, 14.429], [-3.898, -6.683, 14.429], [-7.797, -4.455, 14.429], [-6.497, -15.594, 12.218], [-10.396, -13.366, 12.218], [-6.497, -11.138, 12.218], [-2.599, -4.455, 12.218], [-6.497, -2.228, 12.218], [-2.599, -8.911, 12.218], [-6.497, -6.683, 12.218], [-9.096, -11.138, 10.78], [-5.198, -8.911, 10.78], [-9.096, -6.683, 10.78], [-9.096, -15.594, 10.78], [-5.198, -13.366, 10.78], [-5.198, -4.455, 10.78], [-1.3, -2.228, 10.78], [-7.797, -13.366, 8.536], [-3.898, -11.138, 8.536], [-7.797, -8.911, 8.536], [-3.898, -2.228, 8.536], [-3.898, -15.594, 8.536], [-3.898, -6.683, 8.536], [-7.797, -4.455, 8.536], [-2.599, -8.911, 7.073], [-6.497, -6.683, 7.073], [-2.599, -4.455, 7.073], [-10.396, -13.366, 7.073], [-6.497, -11.138, 7.073], [-6.497, -2.228, 7.073], [-6.497, -15.594, 7.073]]}}], "notes_on_the_results": {"notes": ["in the slab's own method the sheet's conduction edge lies at −0.06 eV from the Fermi level, so with 0.1 eV of smearing electrons enter that band and hold the Fermi level there; the electron barrier uses HSE06's edge with its spin–orbit shift, which lies at −0.18 eV from that one", "a negative electron barrier means that there is none, and its size is overstated, by up to 0.18 eV, since in the slab's own method, which has no spin–orbit coupling, that band begins to fill so much later"]}, "run_times": ["starting structure from the learned potential PET-MAD, 2 runs (90 to 104 atoms): 57 to 60 s each on 16 vCPUs (AMD EPYC).", "r²SCAN+rVV10 relaxation in our DFT code (90 atoms): 902 s on 16 vCPUs (AMD EPYC).", "r²SCAN+rVV10 single point in our DFT code, 2 runs (90 to 104 atoms): 112 to 186 s each on 60 vCPUs (AMD EPYC).", "r²SCAN+rVV10 single points on the whole and its two parts in our DFT code (90 atoms): 246 s on 16 vCPUs (AMD EPYC).", "r²SCAN+rVV10 relaxation in our DFT code (104 atoms): 389 s on 60 vCPUs (AMD EPYC).", "r²SCAN+rVV10 single points on the whole and its two parts in our DFT code (104 atoms): 175 s on 60 vCPUs (AMD EPYC).", "HSE06 run on the free sheet of BiOBr for its spin–orbit shifts, without the coupling, started from r²SCAN, in our DFT code (6 atoms): 557 s on 16 vCPUs (Intel Xeon).", "HSE06 run on the free sheet of BiOBr for its spin–orbit shifts, with the coupling, started from r²SCAN, in our DFT code (6 atoms): 3,389 s on 16 vCPUs (Intel Xeon)."]}